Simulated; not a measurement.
{"formula": "ErSF", "space_group": "P4/nmm", "property": "effective masses", "method": {"name": "r²SCAN without spin–orbit coupling or phonons, as the bare bands' conductivity masses, averaged over each edge's carriers at 300 K", "program": "Our DFT code and BoltzTraP2 26.3.1", "known_error": "We have no test with 4f electrons in the core, and in our tests against HSE06 with spin–orbit coupling, r²SCAN's mean masses were 8% off for the electrons of 12 semiconductors and 13% off for the holes of nine, which were mostly too light."}, "notes": ["A carrier's mass is the harmonic mean over directions.", "The distance to the next band is the least at one k-point, among the states within 0.1 eV of the edge.", "Real 4f levels, which are left out, can lie within the gap, and then take the place of a band edge.", "Spin–orbit coupling splits a degenerate valence top, and can make the holes' density-of-states mass lighter.", "The remaining notes are on the crystal's structure and ground state.", "Er is calculated as trivalent, with its 4f electrons held in the core, so their moment and levels are left out. Its PAW file is pslibrary's, regenerated with an added f projector that was set by agreement with VASP.", "The gap in r²SCAN is typically 20 to 30% too narrow, by our tests."], "caution": "The crystal's structure or ground state is in some doubt; see the notes after the results.", "values": {"electron_mass_mₑ": 0.38, "electron_masses_by_direction_mₑ": {"in the ab plane": 0.3, "along c": 0.92}, "electron_density_of_states_mass_mₑ": 0.43, "effective_density_of_conduction_states_at_300_K_per_cm3": 7e+18, "conduction_bottom_at": "Γ", "distance_to_the_next_conduction_band_eV": 1.63, "hole_mass_mₑ": 0.67, "hole_masses_by_direction_mₑ": {"in the ab plane": 0.46, "along c": 8.5}, "hole_density_of_states_mass_mₑ": 1.8, "effective_density_of_valence_states_at_300_K_per_cm3": 6.2e+19, "valence_top_at": "Γ", "distance_to_the_next_valence_band_eV": 0.0}, "structure": {"origin_choice": 2, "cell": {"a": 3.722, "c": 6.759}, "sites": [["Er", "2c", 0.25, 0.25, 0.2258], ["S", "2c", 0.25, 0.25, 0.645], ["F", "2a", 0.75, 0.25, 0]], "relaxed_in": "r²SCAN", "starting_structure": "a measured one from the Crystallography Open Database"}, "ground_state": {"method": "r²SCAN", "program": "our DFT code", "energy_above_hull_meV_per_atom": 0, "magnetic_order_without_4f_moments": "none"}, "notes_on_the_results": {"notes": ["Two bands meet at the valence top.", "The remaining notes are on the crystal's structure and ground state.", "Learned potentials relaxed some other structures of this formula and put them higher, and DFT didn't calculate them, so one may still be lower."]}, "run_times": {"this_property": ["Our DFT code, r²SCAN single point with band energies, 7 runs (6 atoms, 100 k-points): from 4 s (bands at 1 k-point) to 8 s (bands at 320 k-points) on 4 vCPUs (AMD EPYC), summing to 47 s.", "BoltzTraP2, band interpolation and Boltzmann transport (6 atoms, 4 bands, 621 irreducible k-points): 25 s on 4 vCPUs (Intel Xeon).", "Together these used 4.8 vCPU-minutes."]}}